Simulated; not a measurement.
{"formula": "Cr5Te2Se6", "space_group": "C2/m", "property": "band gap", "method": {"name": "HSE06, without phonons or spin–orbit coupling", "program": "dft", "known_error": "In our tests HSE06 left no gap in two magnets that are measured to have one of about 1 eV or more."}, "notes": ["The calculation keeps the crystal's symmetry, so it could miss a gap that needs orbitals or charges to order, or atoms to pair.", "The remaining notes are on the crystal's structure and ground state.", "Without a U, r²SCAN can turn an insulating sulfide or selenide with moments into a metal, as r²SCAN did GaV₄S₈ in our tests, though most such metals had no gap in HSE06 either.", "r²SCAN can give a metal moments that are too large, or that the real one lacks, and can choose the wrong order.", "r²SCAN's large moments on Cr made several metals' volumes over 5% too large in our tests."], "values": {"band_gap_eV": 0.0}, "structure": {"cell": {"a": 11.977, "b": 7.338, "c": 8.643, "beta": 131.47}, "sites": [["Cr", "2a", 0, 0, 0], ["Cr", "4h", 0, 0.2167, 0.5], ["Cr", "4i", 0.2578, 0, 0.9873], ["Te", "4i", 0.2994, 0, 0.345], ["Se", "4i", 0.2073, 0, 0.6603], ["Se", "8j", 0.0548, 0.2384, 0.8409]], "relaxed_in": "r²SCAN", "starting_structure": "a calculated one from the Open Quantum Materials Database"}, "ground_state": {"method": "r²SCAN", "program": "dft", "energy_above_hull_meV_per_atom": 21, "band_gap_eV": 0.0, "band_gap_with_spin_orbit_eV": 0.0, "magnetic_order": "ferromagnetic"}, "notes_on_the_results": {"notes": ["Neither spin has a gap at the Fermi level in HSE06."]}, "run_times": {"this_property": ["HSE06 single point with band energies (13 atoms, 60 k-points, bands at 7 k-points, spin-polarised): 2.0 min on 16 vCPUs (AMD EPYC).", "HSE06 single point with band energies (13 atoms, 60 k-points, bands at 7 k-points, spin-polarised): 93 s on 32 vCPUs (AMD EPYC).", "PBEsol+U single point, 6 runs (13 atoms, 2×2×2 k-mesh, spin-polarised): 10 to 15 s each on 4 vCPUs (AMD EPYC), summing to 71 s.", "PBEsol+U search for the lowest filling of the orbitals (13 atoms, 2×2×2 k-mesh, spin-polarised, light settings): 2.3 min on 4 vCPUs (AMD EPYC).", "Together these used 96 vCPU-minutes."]}}